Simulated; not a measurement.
{"formula": "Cd4OS3", "space_group": "Pmn2_1", "property": "point defect", "of": {"defect": "Nd on Cd's site", "site": ["Cd", "4b", 0.2285, 0.6793, 0.0023]}, "method": {"name": "r²SCAN supercell at one k-point, searched from several starting structures in PBEsol, corrected for its size, and set against HSE06's band edges, with the 4f electrons of Nd held in the core, as many as Nd³⁺ has", "program": "VASP 6.6.1, with our DFT code for the band edges and the permittivity, and pydefect 0.10.1 for the correction", "known_error": "This sort of defect wasn't checked systematically, but donors' levels deeper than 0.1 eV were 0.4 eV from measured ones on average, and anion vacancies' 0.6 eV; any level at which the 4f shell of Nd gains or loses an electron is missing, and so is any charge that needs one; formation energies were 0.5 eV off for Schottky and Frenkel pairs, nearly all in halides, and a like calculation of neutral oxygen vacancies was 0.8 eV off."}, "notes": ["Charges from +1 to −1 were calculated, in a supercell of 48 atoms whose images lie 9.5 Å apart. There, at one mean-value k-point, away from Γ, VASP relaxed twelve defect structures with PBEsol, and then, with r²SCAN, the best at each charge that the defect held. A relaxation stops, often at its first step in the second functional, once it is predicted to gain under 4 meV more in the first or 8 meV in the second, and that gain is counted. One that runs out of steps may have up to 50 meV left. The size correction (after Kumagai and Oba) uses a static permittivity of 9.5 to 10.3 by axis. Of three sites it is on the one that is lowest at a charge of +1, by 0.06 and 0.16 eV in PBEsol. Its other charges were started only there, and on another site its levels may differ.", "O₂ is taken as no richer than at 1000 K and 1 bar, and all else is at 0 K.", "Only the nearest neighbours are listed, so longer bonds may be left out.", "The remaining notes are on the crystal's structure and ground state.", "The gap of an oxide of Zn, Cd, In or tetravalent Sn in r²SCAN is often half the real one."], "caution": "Some of these results are doubtful; see the notes after them.", "values": {"host_band_gap_eV": 1.77, "stable_charges": [1, 0], "transition_levels": [{"charges": "+1/0", "above_valence_band_eV": 1.75, "below_conduction_band_eV": 0.02, "kind": "shallow donor"}], "formation_energy_with_fermi_level_at_valence_band_top_eV": {"+1": 0.08, "0": 1.83}, "formation_energy_with_fermi_level_in_mid_gap_eV": 0.96, "growth_for_these_energies": {"favours_the_defect": "most", "chemical_potentials_from_elements_at_0_K_eV": {"Nd": -5.27, "Cd": 0.0}, "in_equilibrium_with": ["the phases into which the crystal would decompose, in its place", "elemental Cd", "solid CdO from the Materials Project", "solid Nd₂O₃ from the Materials Project"]}}, "structure": {"cell": {"a": 8.03, "b": 6.96, "c": 6.507}, "sites": [["Cd", "2a", 0, 0.1262, 0], ["Cd", "2a", 0, 0.8214, 0.4485], ["Cd", "4b", 0.2285, 0.6793, 0.0023], ["O", "2a", 0, 0.8263, 0.1096], ["S", "2a", 0, 0.1543, 0.6091], ["S", "4b", 0.2465, 0.3294, 0.1117]], "relaxed_in": "r²SCAN", "starting_structure": "a calculated one from the Alexandria database"}, "ground_state": {"method": "r²SCAN", "program": "our DFT code", "energy_above_hull_meV_per_atom": 37, "magnetic_order": "none"}, "notes_on_the_results": {"notes": ["Aligned by the mean electrostatic potential, HSE06's valence-band top lies 0.43 eV below r²SCAN's, and its conduction-band bottom 0.21 eV above r²SCAN's, whose gap is 1.13 eV with the supercell's settings. Unless it is said below, a deep level stays put while those edges move, so its depth changes by that edge's shift.", "The level (+1/0) is shallow: no deeper state of its electron was found by a search that began in PBEsol, and a hydrogen-like model with a calculated band mass of 0.15 free-electron masses binds it by roughly 0.022 eV.", "At a charge of +1, it has 1 O at 2.20 Å and 3 S at 2.72 Å, where Cd had 1 O at 2.21 Å and 3 S at 2.55 Å.", "These energies put the crystal 37 meV per atom above its competing phases of other formulas, so it is taken as level with them, which narrows the chemical potentials' range or fixes them.", "The 4f electrons of Nd are held in the core, so any band edge, level or trapping that they would bring is left out. At a charge of −1 the extra electrons spread widely from each of the search's usual starting structures that settled in PBEsol, whose conduction band lies too low. So four distorted starting structures were relaxed again at a k-point where that band lies 0.61 eV higher. None gave a settled structure with those electrons localised in the gap. A DX centre isn't ruled out."]}, "run_times": {"this_property": ["Our DFT code, r²SCAN single point (16 atoms, 36 k-points): 18 s on 4 vCPUs (AMD EPYC).", "Our DFT code, HSE06 single point (16 atoms, 54 k-points): 3.5 min on 16 vCPUs (AMD EPYC).", "Our DFT code, r²SCAN single point with band energies (16 atoms, 54 k-points, bands at 4 k-points): 21 s on 4 vCPUs (AMD EPYC).", "Our DFT code, r²SCAN DFPT Γ-point phonons, permittivity and Born charges with their ground state (16 atoms, 72 k-points, 336-point k-mesh for the density and further k-points of its own for the field's response): 6.7 min on 16 vCPUs (AMD EPYC).", "pydefect, finite-size charge corrections, 11 runs: 1 to 2 s each on 4 vCPUs (AMD EPYC), summing to 21 s.", "Its runs, timed or not, include those on the perfect crystal, and any on an element, but not those behind its hull of competing phases."]}}